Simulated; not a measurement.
{"formula": "Ba2SrIr3O12", "space_group": "Cm", "property": "band gap", "method": {"name": "HSE06, without phonons or spin–orbit coupling", "program": "dft", "known_error": "In our one test on a magnet of a 4d or 5d metal HSE06's gap was about 2 eV wider than the measured one, and in 44 magnetic insulators of 3d metals it missed by 0.7 eV on average."}, "notes": ["Whether the gap is direct is judged in the zone of the magnetic cell, which is twice as large as the crystal's primitive cell and folds its bands.", "HSE06 with spin–orbit coupling isn't set up here for magnets.", "Spin–orbit coupling, which is left out, may change this gap.", "An atomic sphere holds only a third to three quarters of a 4d or 5d ion's spin.", "The remaining notes are on the crystal's structure and ground state.", "The crystal's structure is within 0.1 Å of space group C2/m.", "Without a U, r²SCAN can turn an insulating oxide or halide with moments into a metal.", "The magnetic orders were compared without spin–orbit coupling, which is strong on Ir, and can change which is lowest.", "r²SCAN can give a metal moments that are too large, or that the real one lacks, and can choose the wrong order."], "caution": "Some of these results are doubtful; see the notes after them.", "structure": {"cell": {"a": 12.23, "b": 7.218, "c": 6.731, "beta": 123.08}, "sites": [["Ba", "2a", 0, 0, 0], ["Ba", "2a", 0.2471, 0, 0.8291], ["Sr", "2a", 0.6228, 0, 0.4138], ["Ir", "2a", 0.6236, 0, 0.9153], ["Ir", "4b", 0.3735, 0.25, 0.4165], ["O", "2a", 0.2987, 0, 0.3315], ["O", "2a", 0.4797, 0, 0.9218], ["O", "2a", 0.7677, 0, 0.9101], ["O", "2a", 0.9485, 0, 0.5018], ["O", "4b", 0.0567, 0.3044, 0.6739], ["O", "4b", 0.1892, 0.305, 0.1595], ["O", "4b", 0.3195, 0.2752, 0.6261], ["O", "4b", 0.425, 0.2269, 0.2033]], "relaxed_in": "r²SCAN", "starting_structure": "a calculated one from the Alexandria database"}, "values": {"band_gap_eV": 0.31, "gap_type": "direct", "least_direct_gap_eV": 0.31, "band_gap_with_spin_orbit_eV": null, "sizes_of_the_largest_moments_within_atomic_spheres_μB": {"Ir": 0.55, "O": 0.42}}, "ground_state": {"method": "r²SCAN", "program": "dft", "energy_above_hull_meV_per_atom": 34, "band_gap_eV": 0.0, "band_gap_with_spin_orbit_eV": 0.0, "magnetic_order": "antiferromagnetic", "kind_of_order_is_decided_in_this_method": false}, "notes_on_the_results": {"notes": ["HSE06 can hold up moments and open a false gap in a compound of a 4d or 5d metal that is really a metal, as many ruthenates and molybdates are.", "The remaining notes are on the crystal's structure and ground state.", "The crystal's relaxation began in space group R-3m with 18 atoms in the primitive cell, and didn't keep that symmetry.", "The magnetic order is undecided, since a start with parallel spins from this structure ends lower.", "Against the structure on which the magnetic orders were first compared, the lowest one's relaxation strains the crystal by up to 4.3% and shifts atoms by up to 0.68 Å.", "Relaxed from the crystal's structure, a start with parallel spins ends as low or lower, so the magnetic order is in doubt."]}, "run_times": {"this_property": ["HSE06 single point with band energies, 3 runs (36 atoms, 32 k-points, spin-polarised): from 2.3 min (bands at 7 k-points) to 3.0 min (bands at 3 k-points) on 32 vCPUs (AMD EPYC), summing to 7.6 min.", "PBEsol+U single point, 6 runs (36 atoms, 9 k-points, spin-polarised): 19 to 23 s each on 4 vCPUs (AMD EPYC), summing to 2.2 min.", "PBEsol+U search for the lowest filling of the orbitals (36 atoms, 9 k-points, spin-polarised, light settings): 8.7 min on 4 vCPUs (AMD EPYC).", "Together these used 4.8 vCPU-hours."]}}